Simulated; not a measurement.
{"formula": "Co3W(PO4)6", "space_group": "P1", "property": "electric field gradients and quadrupole couplings", "method": {"name": "r²SCAN+U (U = 2.3 eV on Co and 3 eV on W)", "program": "dft", "known_error": "In our tests on 74 crystals, none a known magnet or with a U, 83 quadrupole couplings lay typically 10% from the measured ones, but small ones can be far off, and in four salts with nearly degenerate d orbitals Fe's Mössbauer splittings were mostly 1.6 to 3 times too large."}, "notes": ["The gradients are for atoms at rest. Vzz is the tensor's principal value of largest size. A coupling is the size of eQVzz/h, for the isotope's tabulated quadrupole moment Q (Stone, IAEA, INDC(NDS)-0833, 2021). A site's number counts its element's sites in the structure's order.", "Spin–orbit coupling is left out, which can move the gradients at and beside W. In our tests it moved some heavy elements' by next to nothing, and Bi's in Bi₂Se₃ by over half.", "We haven't compared a gradient at W with measurement, so the known error doesn't cover it.", "The gradients are those of the magnetic state, whose order, uneven filling of the orbitals or slight distortion can give a site a gradient or an asymmetry that the structure's symmetry forbids. Where it makes a site's atoms differ, the largest is given. An NQR line leaves out the hyperfine field of that order, which would split it.", "The remaining notes are on the crystal's structure and ground state.", "r²SCAN+U can choose the wrong magnetic order, or give one to a crystal that really has none.", "With a U, an order of the d orbitals can distort a crystal far more than it really does."], "caution": "Some of these results are doubtful; see the notes after them.", "structure": {"cell": {"a": 8.41, "b": 8.426, "c": 8.687, "alpha": 89.92, "beta": 61.41, "gamma": 60.18}, "sites": [["Co", "1a", 0, 0, 0], ["Co", "1a", 0.0081, 0.4937, 0.4906], ["Co", "1a", 0.4323, 0.783, 0.3496], ["W", "1a", 0.4399, 0.279, 0.8412], ["P", "1a", 0.2108, 0.6778, 0.1789], ["P", "1a", 0.223, 0.6071, 0.664], ["P", "1a", 0.4996, 0.1069, 0.178], ["P", "1a", 0.5046, 0.8837, 0.6681], ["P", "1a", 0.9293, 0.3933, 0.1785], ["P", "1a", 0.9432, 0.1723, 0.6701], ["O", "1a", 0.0452, 0.6508, 0.3347], ["O", "1a", 0.0485, 0.6237, 0.6421], ["O", "1a", 0.0852, 0.871, 0.155], ["O", "1a", 0.107, 0.7612, 0.8398], ["O", "1a", 0.11, 0.9868, 0.5137], ["O", "1a", 0.1568, 0.3279, 0.9992], ["O", "1a", 0.2931, 0.9477, 0.8465], ["O", "1a", 0.333, 0.294, 0.336], ["O", "1a", 0.336, 0.5152, 0.9971], ["O", "1a", 0.3467, 0.4089, 0.6948], ["O", "1a", 0.3838, 0.6599, 0.2068], ["O", "1a", 0.4036, 0.6107, 0.5021], ["O", "1a", 0.4543, 0.954, 0.1961], ["O", "1a", 0.4828, 0.8931, 0.5029], ["O", "1a", 0.5236, 0.1493, 0.9956], ["O", "1a", 0.5459, 0.0446, 0.6912], ["O", "1a", 0.6899, 0.6925, 0.6437], ["O", "1a", 0.7151, 0.2437, 0.6979], ["O", "1a", 0.7156, 0.0341, 0.1612], ["O", "1a", 0.7611, 0.5918, 0.1936], ["O", "1a", 0.8746, 0.2505, 0.1598], ["O", "1a", 0.9146, 0.1442, 0.8531], ["O", "1a", 0.9575, 0.376, 0.339], ["O", "1a", 0.9787, 0.3333, 0.6403]], "relaxed_in": "r²SCAN+U (U = 2.3 eV on Co and 3 eV on W)", "starting_structure": "a calculated one from the Materials Project"}, "values": {"sites": {"Co1": {"Vzz_1e21_V_per_m2": 16.1, "asymmetry": 0.04, "Vzz_axis": "towards a neighbouring O", "isotope": "59Co", "quadrupole_coupling_size_MHz": 163, "highest_NQR_line_MHz": 35.0}, "Co2": {"Vzz_1e21_V_per_m2": 18.1, "asymmetry": 0.06, "Vzz_axis": "towards a neighbouring O", "isotope": "59Co", "quadrupole_coupling_size_MHz": 183, "highest_NQR_line_MHz": 39.3}, "Co3": {"Vzz_1e21_V_per_m2": 19.2, "asymmetry": 0.08, "Vzz_axis": "towards a neighbouring O", "isotope": "59Co", "quadrupole_coupling_size_MHz": 195, "highest_NQR_line_MHz": 41.8}, "W": {"Vzz_1e21_V_per_m2": -3.66, "asymmetry": 0.64}, "P1": {"Vzz_1e21_V_per_m2": 3.29, "asymmetry": 0.07}, "P2": {"Vzz_1e21_V_per_m2": 3.91, "asymmetry": 0.47}, "P3": {"Vzz_1e21_V_per_m2": 3.51, "asymmetry": 0.66}, "P4": {"Vzz_1e21_V_per_m2": 4.27, "asymmetry": 0.5}, "P5": {"Vzz_1e21_V_per_m2": 4.15, "asymmetry": 0.37}, "P6": {"Vzz_1e21_V_per_m2": 4.06, "asymmetry": 0.4}, "O1": {"Vzz_1e21_V_per_m2": 9.62, "asymmetry": 0.49, "isotope": "17O", "quadrupole_coupling_size_MHz": 5.95, "highest_NQR_line_MHz": 1.71}, "O2": {"Vzz_1e21_V_per_m2": -8.39, "asymmetry": 0.88, "isotope": "17O", "quadrupole_coupling_size_MHz": 5.19, "highest_NQR_line_MHz": 1.4}, "O3": {"Vzz_1e21_V_per_m2": 8.82, "asymmetry": 0.2, "isotope": "17O", "quadrupole_coupling_size_MHz": 5.46, "highest_NQR_line_MHz": 1.62}, "O4": {"Vzz_1e21_V_per_m2": -8.83, "asymmetry": 0.57, "isotope": "17O", "quadrupole_coupling_size_MHz": 5.46, "highest_NQR_line_MHz": 1.55}, "O5": {"Vzz_1e21_V_per_m2": 8.79, "asymmetry": 0.2, "isotope": "17O", "quadrupole_coupling_size_MHz": 5.44, "highest_NQR_line_MHz": 1.62}, "O6": {"Vzz_1e21_V_per_m2": 10.2, "asymmetry": 0.16, "isotope": "17O", "quadrupole_coupling_size_MHz": 6.33, "highest_NQR_line_MHz": 1.89}, "O7": {"Vzz_1e21_V_per_m2": 8.45, "asymmetry": 0.62, "isotope": "17O", "quadrupole_coupling_size_MHz": 5.23, "highest_NQR_line_MHz": 1.47}, "O8": {"Vzz_1e21_V_per_m2": -9.94, "asymmetry": 0.69, "isotope": "17O", "quadrupole_coupling_size_MHz": 6.15, "highest_NQR_line_MHz": 1.71}, "O9": {"Vzz_1e21_V_per_m2": 10.5, "asymmetry": 0.13, "isotope": "17O", "quadrupole_coupling_size_MHz": 6.48, "highest_NQR_line_MHz": 1.94}, "O10": {"Vzz_1e21_V_per_m2": 9.43, "asymmetry": 0.11, "isotope": "17O", "quadrupole_coupling_size_MHz": 5.84, "highest_NQR_line_MHz": 1.75}, "O11": {"Vzz_1e21_V_per_m2": 9.07, "asymmetry": 0.17, "isotope": "17O", "quadrupole_coupling_size_MHz": 5.61, "highest_NQR_line_MHz": 1.67}, "O12": {"Vzz_1e21_V_per_m2": -7.76, "asymmetry": 0.74, "isotope": "17O", "quadrupole_coupling_size_MHz": 4.81, "highest_NQR_line_MHz": 1.33}, "O13": {"Vzz_1e21_V_per_m2": 7.46, "asymmetry": 0.78, "isotope": "17O", "quadrupole_coupling_size_MHz": 4.62, "highest_NQR_line_MHz": 1.27}, "O14": {"Vzz_1e21_V_per_m2": 8.33, "asymmetry": 0.32, "isotope": "17O", "quadrupole_coupling_size_MHz": 5.15, "highest_NQR_line_MHz": 1.52}, "O15": {"Vzz_1e21_V_per_m2": 10.2, "asymmetry": 0.13, "isotope": "17O", "quadrupole_coupling_size_MHz": 6.29, "highest_NQR_line_MHz": 1.88}, "O16": {"Vzz_1e21_V_per_m2": 9.43, "asymmetry": 0.1, "isotope": "17O", "quadrupole_coupling_size_MHz": 5.84, "highest_NQR_line_MHz": 1.75}, "O17": {"Vzz_1e21_V_per_m2": 8.85, "asymmetry": 0.67, "isotope": "17O", "quadrupole_coupling_size_MHz": 5.48, "highest_NQR_line_MHz": 1.53}, "O18": {"Vzz_1e21_V_per_m2": 9.55, "asymmetry": 0.1, "isotope": "17O", "quadrupole_coupling_size_MHz": 5.91, "highest_NQR_line_MHz": 1.77}, "O19": {"Vzz_1e21_V_per_m2": -9.81, "asymmetry": 0.13, "isotope": "17O", "quadrupole_coupling_size_MHz": 6.07, "highest_NQR_line_MHz": 1.82}, "O20": {"Vzz_1e21_V_per_m2": 7.53, "asymmetry": 0.86, "isotope": "17O", "quadrupole_coupling_size_MHz": 4.66, "highest_NQR_line_MHz": 1.26}, "O21": {"Vzz_1e21_V_per_m2": -8.27, "asymmetry": 0.48, "isotope": "17O", "quadrupole_coupling_size_MHz": 5.12, "highest_NQR_line_MHz": 1.47}, "O22": {"Vzz_1e21_V_per_m2": 9.22, "asymmetry": 0.27, "isotope": "17O", "quadrupole_coupling_size_MHz": 5.71, "highest_NQR_line_MHz": 1.69}, "O23": {"Vzz_1e21_V_per_m2": -9.46, "asymmetry": 0.81, "isotope": "17O", "quadrupole_coupling_size_MHz": 5.85, "highest_NQR_line_MHz": 1.6}, "O24": {"Vzz_1e21_V_per_m2": 9.8, "asymmetry": 0.32, "isotope": "17O", "quadrupole_coupling_size_MHz": 6.07, "highest_NQR_line_MHz": 1.78}}}, "ground_state": {"method": "r²SCAN+U", "program": "dft", "energy_above_hull_meV_per_atom": 117, "magnetic_order": "ferrimagnetic", "kind_of_order_is_decided_in_this_method": false}, "notes_on_the_results": {"notes": ["By Löwdin's projections, Co1's d orbitals hold 6.76 electrons, and dxy + dx²−y² − (dxz + dyz)/2 − dz² is +0.62, with z along the axis of Vzz; Co2's d orbitals hold 6.76 electrons, and dxy + dx²−y² − (dxz + dyz)/2 − dz² is +0.69, with z along the axis of Vzz; Co3's d orbitals hold 6.76 electrons, and dxy + dx²−y² − (dxz + dyz)/2 − dz² is +0.71, with z along the axis of Vzz. These counts move charge from anions to cations, so they compare only between sites with like neighbours, and to about 0.03 electron. A positive imbalance makes Vzz more positive, but uneven p orbitals, which aren't counted, often outweigh it.", "At W, P1, P2, P3, P4, P5, P6, O1, O2, O3, O4, O5, O6, O7, O8, O9, O10, O11, O12, O13, O14, O15, O16, O17, O18, O19, O20, O21, O22, O23 and O24, a coarser mesh of k-points may change the gradient by up to a quarter, or by 0.04 × 10²¹ V/m² where it is small.", "Where the asymmetry is near 1, Vzz's sign and axis say little.", "The remaining notes are on the crystal's structure and ground state.", "The crystal's relaxation began in space group R3 with 34 atoms in the primitive cell, and didn't keep that symmetry.", "The electrons with a U may settle in several states, and this is the lowest that a search found in this cell.", "The crystal comes out as a metal with its U, which suits insulators: a U favours moments, and an order of charges or orbitals that would open a gap can be missed."]}, "run_times": {"this_property": ["r²SCAN+U single point with electric field gradients, 2 runs (34 atoms, spin-polarised): 4.4 min (5×5×5 k-mesh) and 7.0 min (6×6×6 k-mesh) on 16 vCPUs (AMD EPYC).", "r²SCAN+U single point (34 atoms, 6×6×6 k-mesh, spin-polarised): 9.7 min on 16 vCPUs (AMD EPYC).", "Together these used 5.6 vCPU-hours."]}}